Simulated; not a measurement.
{"what": "the F 1s, Zn 2p, In 3d and O 1s XPS lines at a defect", "defect": "a vacancy of O", "passivant": "F", "place": "0.2 Å into the amorphous InGaZn₄O₇ from interface 2, amorphous InGaZn₄O₇ over amorphous Al₂O₃", "stack": "amorphous Al₂O₃ on amorphous InGaZn₄O₇", "model": "The clean cell has 273 atoms and is 11.0 × 11.0 Å in the plane. It repeats 14 Å of amorphous InGaZn₄O₇ and 11 Å of amorphous Al₂O₃, with no vacuum. The periodic stack has 14 Å of amorphous InGaZn₄O₇ and 11 Å of amorphous Al₂O₃, with two abrupt interfaces and no hydrogen. Both glasses were melted and quenched together, with walls to keep their cations from mixing, on the learned potential NEP89, and then annealed on the learned potential PET-MAD, while a restraint kept the layers from polarising along the normal. This one was chosen from 10 that r²SCAN relaxed, by their energies, gaps, built-in fields and odd coordinations. r²SCAN aged it by keeping whichever of 490 local disturbances lowered it, and relaxed its atoms and its period at a fixed area. The disorder of so small a cell leaves a built-in field of about 0.6 V/nm in the amorphous Al₂O₃, in r²SCAN. It is one model of many possible local structures.", "method": "XPS binding energies by ΔSCF in VASP 6.6.1, with plane waves to 420 eV and PAW potentials, in the screened hybrid HSE06, the meta-GGA r²SCAN and the GGA PBEsol, each self-consistent. A binding energy is the total energy with one core electron taken from one atom, less the ground state's, with the atoms held. The valence electrons relax about the hole. The hole is spherical and has no spin, and the other core electrons are frozen, so there are no multiplets, spin–orbit splittings, satellites or widths. The structures were relaxed beforehand in our DFT code's HSE06. The runs have the one k-point (¼, ¼, ¼). The electron leaves the cell, and the hole's periodic images are removed by this study's own solution of Komsa and Pasquarello's model, with the layers' calculated optical permittivities. That leaves a lone hole at its nearest interface, with the thick layer on each side going on for ever, and with any layer of under 8.5 Å between them as it is. No layer has free carriers. The defect has the lowest form that a search found near its site, from starts that were built by rule or proposed by learned potentials. It's named as it was built, and its bonds show what it became. Only a few of the added and near atoms have a hole. Most near ones were picked for a bond to an added atom or for the largest change of their potential in our DFT code, so they aren't typical. Each charge has the spin that a search for lower electronic states found in our DFT code, and keeps it with the hole. Of the charges that stayed at the defect, those given are up to three that HSE06 has lowest as the Fermi level crosses the upper half of the gap of amorphous InGaZn₄O₇, with the one at its top, and the neutral one of a bare O vacancy. None under −4 was tried, and those over +4 only for some impurities and added protons. The defect's own images are removed by that model too, with static permittivities, and its cell is lined up with the clean stack at the far atoms. The PAW files are Al_GW, F, Ga_d, In_d, O and Zn. VASP's warning from BRMIX comes once, as a charged cell's run starts from neutral atoms' densities, and is harmless there. Where mixing didn't settle, a run went on by direct minimisation, and any error from FEXCP is that first try's.", "known_errors": "Against measurements, this study's HSE06 values (r²SCAN's at metals) were off on average by 0.32 eV (28.4%) in 55 shifts of atoms at interfaces or defects (with the right sign in 50 of the 51 of 0.3 eV or more), 0.33 eV (12.1%) in 16 shifts between layers (with the right sign in 16 of the 16 of 0.3 eV or more) and 0.42 eV (42% of a typical shift of 1 eV) in 38 lines counted from another element's or from a metal's Fermi level. Our marks are 25% with nine right signs in ten for each of the first two groups, and 0.5 eV for the third. By those, the first misses. Without GeO₂'s values, whose miss led us to change Ge's PAW file, the first group was 0.29 eV (26.6%) off, and the first misses. 49 more measured values have no calculated one. A measured peak's assignment to a bonding is itself often inferred, and some were measured on another shell, as Ga's and Ge's 3d. Of the shifts in the first two groups, In's 2 were 0.20 eV (41%) off, too small; O's 12 were 0.50 eV (32.1%) off. As a test of the frozen core, HSE06's shifts between gas molecules were set against all-electron ΔSCF in PySCF: F 1s was, on average over 9 shifts, 0.05 eV (3%) off, mostly too large; Zn 2p was, on average over 2 shifts, 0.07 eV (5%) too small; In 3d was, in one shift, within 0.01 eV (1%); O 1s was, on average over 15 shifts, 0.02 eV (1%) off. In r²SCAN, a cell of twice the area moved six shifts in three clean stacks by up to 0.04 eV (4% of a shift of 1 eV), and a 4 × 4 mesh of k-points by up to 0.01. A shift between two layers includes this model's interface dipole. Its error can only be judged from the band offsets, which have the functional's own error too. Over this study's defects the size checks average 0.02, 0.03 and 0.07 eV at charges 0, ±1 and ±2 (about 9, 3 and 6% of the initial-state changes), though far-reaching forms have none. At ±3 and ±4, where few have one, the correction for the defect's images averages 0.4 eV (25%). No higher charge has one, so those are the least sure. ", "notes": ["With the defect in charge +1, 21 bonds beyond the defect's own atoms have formed or broken, so the changes include a rearrangement of the stack."], "conventions": "A shift is positive where the binding energy is higher, and counts from a layer's mean line in the clean stack: Zn 2p, In 3d and O 1s from that of the amorphous InGaZn₄O₇ and O 1s from that of the amorphous Al₂O₃. A mean line is that of the layer's regular inner atoms, with their mean initial state and the mean screening of up to three of them. A shift's initial-state part is that of the core's Kohn–Sham level in the ground state, and its final-state part is the rest, which comes from how the hole is screened. Where both layers have an element, each atom's shift counts from the layer in which it lies. No shift between the two layers is given, since this model's interface dipole is probably far from a real stack's. Each binding energy is calculated as a difference from the same line in a gas, and put on an absolute scale by the measured F 1s at 694.23 eV in HF (as given in Huang, J. Chem. Theory Comput., 20, 7990, 2024), Zn 2p₃/₂ at 1029.1 eV in Zn (as given in J. Chem. Phys., 68, 696, 1978) and O 1s at 539.9 eV in H₂O (as given in Huang, J. Chem. Theory Comput., 20, 7990, 2024). A shift uses no measured value. The valence edge of amorphous InGaZn₄O₇ is its bulk's, at the layer's middle in the clean stack, in each functional's own bands, and a crystal's includes spin–orbit coupling. Its distance from this cell's last filled level is our DFT code's, with r²SCAN's for PBEsol. A measurement from the Fermi level is higher by that level's height over the edge. An IAO charge is an atom's charge in our DFT code's intrinsic atomic orbitals, in HSE06, without the hole. Atoms keep their numbers in the clean stack. A depth counts from the plane that divides two layers, which an interface's own atoms can lie on either side of. Interface 1 is amorphous InGaZn₄O₇ under amorphous Al₂O₃. Interface 2 is amorphous InGaZn₄O₇ over amorphous Al₂O₃. Added atoms follow the last. A change is an atom's binding energy with the defect, less its own in the clean stack. Places in Å count from the defect's centre, with z across the layers. In the model of the images the defect is three Gaussian charges of either sign, at that centre and 4 Å above and below it, which add up to its own and are fitted to the far atoms' levels.", "mean_lines_of_the_clean_stack": [{"line": "In 3d", "layer": "amorphous InGaZn₄O₇", "inner_atoms": 8, "of_which_a_hole_counts_in_the_mean": 3, "shift_eV": "the zero", "In 3d binding energy from the valence edge of amorphous InGaZn₄O₇, less that of gaseous InCl₃ from the vacuum, eV": {"HSE06": -10.81, "r²SCAN": -10.08, "PBEsol": -9.91}, "standard_deviation_of_their_initial_state_shifts_in_PBEsol_eV": 0.33, "slope_of_the_layer's_initial_state_shifts_along_z_in_PBEsol_eV_per_nm": -0.35, "part of the line that is screening by the other layers, in the continuum model, eV": 0.03}, {"line": "Zn 2p", "layer": "amorphous InGaZn₄O₇", "inner_atoms": 23, "of_which_a_hole_counts_in_the_mean": 3, "shift_eV": "the zero", "Zn 2p₃/₂ binding energy from the valence edge of amorphous InGaZn₄O₇, eV": {"HSE06": 1019.21, "r²SCAN": 1019.88, "PBEsol": 1019.96}, "standard_deviation_of_their_initial_state_shifts_in_PBEsol_eV": 0.23, "slope_of_the_layer's_initial_state_shifts_along_z_in_PBEsol_eV_per_nm": -0.35, "part of the line that is screening by the other layers, in the continuum model, eV": 0.03}, {"line": "O 1s", "layer": "amorphous InGaZn₄O₇", "inner_atoms": 42, "of_which_a_hole_counts_in_the_mean": 3, "shift_eV": "the zero", "O 1s binding energy from the valence edge of amorphous InGaZn₄O₇, eV": {"HSE06": 527.95, "r²SCAN": 528.76, "PBEsol": 529.07}, "standard_deviation_of_their_initial_state_shifts_in_PBEsol_eV": 0.35, "slope_of_the_layer's_initial_state_shifts_along_z_in_PBEsol_eV_per_nm": -0.35, "part of the line that is screening by the other layers, in the continuum model, eV": 0.03}, {"line": "O 1s", "layer": "amorphous Al₂O₃", "inner_atoms": 34, "of_which_a_hole_counts_in_the_mean": 3, "shift_eV": "the zero", "standard_deviation_of_their_initial_state_shifts_in_PBEsol_eV": 0.35, "slope_of_the_layer's_initial_state_shifts_along_z_in_PBEsol_eV_per_nm": 0.39, "part of the line that is screening by the other layers, in the continuum model, eV": -0.05}], "the_same_atoms_in_the_clean_stack": [{"atom": "Zn58", "place": "at interface 2", "bonds_angstrom": {"O242": 1.92, "O95": 1.934, "O113": 2.017, "O235": 2.081}, "iao_charge": 1.52, "Zn 2p shift, eV": {"HSE06": 0.34, "r²SCAN": 0.34, "PBEsol": 0.33}, "parts_of_PBEsol's_shift_eV": {"initial_state": 0.18, "final_state": 0.15}}, {"atom": "In19", "place": "2.3 Å into the amorphous InGaZn₄O₇ from interface 2", "bonds_angstrom": {"O97": 2.151, "O69": 2.171, "O271": 2.205, "O120": 2.206, "O113": 2.216, "O212": 2.285}, "iao_charge": 1.16, "In 3d shift, eV": {"HSE06": 0.16, "r²SCAN": 0.17, "PBEsol": 0.15}, "parts_of_PBEsol's_shift_eV": {"initial_state": 0.07, "final_state": 0.08}}, {"atom": "O135", "place": "1.3 Å into the amorphous Al₂O₃ from interface 2", "bonds_angstrom": {"Al152": 1.746, "Al154": 1.84, "In20": 2.227}, "bond_angles_degrees": [103, 122, 135], "iao_charge": -0.89, "O 1s shift, eV": {"HSE06": -0.29, "r²SCAN": -0.34, "PBEsol": -0.35}, "parts_of_PBEsol's_shift_eV": {"initial_state": 0.1, "final_state": -0.45}}], "with_the_defect": [{"charge": "+1", "net_spin_moment_mu_B": 0, "Fermi levels at which our DFT code's HSE06 has it lowest of the charges that stayed at the defect, in eV over the valence edge of amorphous InGaZn₄O₇ where that layer comes nearest, in a gap of 2.47 eV": [0.0, 2.47], "place": "1.0 Å into the amorphous InGaZn₄O₇ from interface 2", "new_bonds_angstrom": {"In19–F274": 2.1, "In20–F274": 2.14, "Zn29–O212": 2.21, "Zn43–O235": 2.12, "Zn58–O212": 2.06, "O130–Al145": 1.96, "O135–Al169": 1.83, "Al152–O242": 1.74, "Al170–O198": 1.85, "Al175–O214": 1.85, "Al193–O236": 2.02}, "broken_bonds_angstrom": {"In16–O271": 2.89, "In19–O212": 3.83, "In20–O135": 2.7, "Zn43–O89": 3.22, "Zn43–O141": 2.7, "Zn60–O80": 2.89, "O126–Al145": 2.33, "Al169–O198": 3.09, "Al170–O242": 3.86, "Al173–O201": 2.62, "Al184–O235": 2.59, "Al191–O214": 2.97}, "atoms_with_a_hole": [{"atom": "F274", "which": "added", "place": "1.0 Å into the amorphous InGaZn₄O₇ from interface 2", "bonds_angstrom": {"In19": 2.102, "In20": 2.142}, "bond_angles_degrees": [106], "iao_charge": -0.54, "F 1s binding energy from the valence edge of amorphous InGaZn₄O₇, eV": {"HSE06": 682.92, "r²SCAN": 683.74, "PBEsol": 683.77}}, {"atom": "Zn58", "which": "2.8 Å from the defect's centre", "place": "0.4 Å into the amorphous InGaZn₄O₇ from interface 2", "bonds_angstrom": {"O95": 1.936, "O242": 1.967, "O212": 2.06, "O235": 2.143}, "iao_charge": 1.51, "Zn 2p shift, eV": {"HSE06": 1.28, "r²SCAN": 1.25, "PBEsol": 1.16}, "parts_of_PBEsol's_shift_eV": {"initial_state": 1.01, "final_state": 0.15}, "change_eV": {"HSE06": 0.94, "r²SCAN": 0.91, "PBEsol": 0.83}, "parts_of_PBEsol's_change_eV": {"initial_state": 0.83, "final_state": 0.0}}, {"atom": "In19", "which": "bonded to the added F", "place": "2.7 Å into the amorphous InGaZn₄O₇ from interface 2", "bonds_angstrom": {"O271": 2.025, "O120": 2.084, "F274": 2.102, "O97": 2.136, "O69": 2.138}, "iao_charge": 1.2, "In 3d shift, eV": {"HSE06": 0.68, "r²SCAN": 0.63, "PBEsol": 0.59}, "parts_of_PBEsol's_shift_eV": {"initial_state": 0.52, "final_state": 0.07}, "change_eV": {"HSE06": 0.52, "r²SCAN": 0.45, "PBEsol": 0.44}, "parts_of_PBEsol's_change_eV": {"initial_state": 0.44, "final_state": 0.0}}, {"atom": "O135", "which": "2.6 Å from the defect's centre", "place": "1.5 Å into the amorphous Al₂O₃ from interface 2", "bonds_angstrom": {"Al152": 1.807, "Al169": 1.831, "Al154": 1.867}, "bond_angles_degrees": [92, 112, 125], "iao_charge": -0.89, "O 1s shift, eV": {"HSE06": 0.99, "r²SCAN": 0.93, "PBEsol": 0.86}, "parts_of_PBEsol's_shift_eV": {"initial_state": 0.96, "final_state": -0.1}, "change_eV": {"HSE06": 1.28, "r²SCAN": 1.27, "PBEsol": 1.2}, "parts_of_PBEsol's_change_eV": {"initial_state": 0.86, "final_state": 0.34}}], "near_atoms_angstrom": {"F274": [0.0, 0.0, 0.0], "In19": [0.2, -1.22, 1.7], "In20": [1.75, 1.24, -0.06], "O242": [-1.17, -1.7, -1.47], "O135": [0.51, 0.85, -2.43], "O120": [2.19, -0.76, 1.28], "O226": [0.12, 2.68, 0.47], "O97": [-1.05, 0.32, 2.5], "Zn59": [-1.41, 1.89, 1.39], "Zn58": [-2.61, -0.72, -0.55], "Al152": [-0.3, -0.76, -2.64], "O95": [-2.88, 0.94, 0.41], "O109": [3.05, 0.16, -1.39], "O69": [0.8, -3.17, 1.06], "O129": [1.31, -1.42, -3.07], "Al169": [2.13, 0.17, -2.94], "O139": [2.54, 1.98, 1.76]}, "PBEsol's initial-state changes of the near atoms' lines, with no hole, eV": {"In19 3d": 0.44, "In20 3d": 0.42, "O242 1s": 0.79, "O135 1s": 0.86, "O120 1s": 0.21, "O226 1s": 0.08, "O97 1s": 0.35, "Zn59 2p": 0.27, "Zn58 2p": 0.83, "Al152 2p": 0.14, "O95 1s": 0.58, "O109 1s": 0.72, "O69 1s": 0.31, "O129 1s": 0.14, "Al169 2p": -0.07, "O139 1s": 0.24}}], "agreement_of_the_functionals_on_the_changes": {"margin": 0.1, "all methods": {"on_each_atom's_sign": {"agree": 3, "disagree": 0}, "on_each_pair's_order": {"agree": 3, "disagree": 0}}, "r²SCAN against HSE06": {"on_each_atom's_sign": {"agree": 3, "disagree": 0}, "on_each_pair's_order": {"agree": 3, "disagree": 0}, "mean_difference": -0.0367, "mean_absolute_difference_as_percent_of_the_mean_size": 4.0, "mean_absolute_difference_in_changes_between_atoms_as_percent_of_their_mean_size": 7.9}, "PBEsol against HSE06": {"on_each_atom's_sign": {"agree": 3, "disagree": 0}, "on_each_pair's_order": {"agree": 3, "disagree": 0}, "mean_difference": -0.09, "mean_absolute_difference_as_percent_of_the_mean_size": 9.9, "mean_absolute_difference_in_changes_between_atoms_as_percent_of_their_mean_size": 3.9}}, "median minutes for one hole on 32 CPUs, with each functional starting from the last one's orbitals": {"PBEsol": 6.7, "r²SCAN": 5.1, "HSE06": 56.0}, "run_times": ["single points of the ground state in VASP, in PBEsol, then r²SCAN, then HSE06, 2 runs (273 atoms): 4,433 to 5,150 s each on 32 vCPUs (AMD EPYC, Intel Xeon).", "single points with a core hole in VASP, in PBEsol, then r²SCAN, then HSE06, 19 runs (273 atoms): 3,337 to 10,407 s each on 32 vCPUs (AMD EPYC, Intel Xeon)."]}